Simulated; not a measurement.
{"formula": "LuBiO3", "space_group": "C2/c", "property": "point defect", "of": {"defect": "Cl on O's site", "site": ["O", "8f", 0.1673, 0.4593, 0.368]}, "method": {"name": "HSE06 supercell at one k-point, with the atoms held where r²SCAN left them after a search in PBEsol, and corrected for its size", "program": "VASP 6.6.1, with our DFT code for the band gap and the permittivities, and pydefect 0.10.1 for the correction"}, "notes": ["Only the nearest neighbours are listed, so longer bonds may be left out.", "In such a compound of Bi, HSE06's gap may be too wide as well as too narrow, and the levels' depths err with it.", "The remaining notes are on the crystal's structure and ground state.", "With spin–orbit coupling a gap in r²SCAN is usually too narrow, so it needn't be nearer the real one than the gap without."], "caution": "Some of these results are doubtful; see the notes after them.", "values": {"host_band_gap_eV": 4.1, "stable_charges": null, "transition_levels": [{"charges": "+1/-1", "above_valence_band_eV": null, "below_conduction_band_eV": null}]}, "structure": {"cell": {"a": 10.25, "b": 6.096, "c": 10.459, "beta": 108.45}, "sites": [["Lu", "4c", 0.25, 0.25, 0], ["Lu", "4e", 0, 0.2497, 0.25], ["Bi", "8f", 0.1362, 0.1689, 0.6347], ["O", "8f", 0.0774, 0.1713, 0.0792], ["O", "8f", 0.1489, 0.0356, 0.8274], ["O", "8f", 0.1673, 0.4593, 0.368]], "relaxed_in": "r²SCAN", "starting_structure": "a calculated one from the Alexandria database"}, "ground_state": {"method": "r²SCAN", "program": "our DFT code", "energy_above_hull_meV_per_atom": 31, "magnetic_order": "none"}, "notes_on_the_results": {"notes": ["Charges from +1 to −1 were calculated, in a supercell of 60 atoms whose images lie 10.3 Å apart. There, at one mean-value k-point, away from Γ, VASP relaxed 13 defect structures with PBEsol, and then, with r²SCAN, the best at each charge that the defect held. A relaxation stops, often at its first step in the second functional, once it is predicted to gain under 4 meV more in the first or 8 meV in the second, and that gain is counted. One that runs out of steps may have up to 50 meV left. The size correction (after Kumagai and Oba) uses a static permittivity of 14 to 41 by axis. Of three sites it is on the one that is lowest at a charge of +1, by 0.03 and 0.39 eV in PBEsol. Its other charges were started only there, and on another site its levels may differ. Of the six sites that O has, only three were calculated.", "VASP then ran HSE06 on four of the defect's structures and on the perfect cell, with the atoms held. Those are the states that were stable in r²SCAN or might become so, and the hybrid hasn't tested any other charge. The valence-band top is the perfect cell's highest level, moved by r²SCAN's step from its k-point to the true top, and the gap of 4.1 eV is HSE06's by our DFT code. These values leave out spin–orbit coupling, which narrows the ground state's gap by 0.31 eV.", "As the Fermi level rises through the gap, the defect's charge seems to go from +1 to −1. (+1/−1) isn't settled: at a charge of 0, the study in r²SCAN, with self-interaction taken out, traps its electron, and the hybrid binds it less than that study does, and by under 0.6 eV if at all, on a structure from that study. Whatever that state's energy, the charges +1 and −1 cross 3.58 eV above the valence-band top and 0.52 eV below the conduction-band bottom, so the donor level is at least that deep. The charge of −1 may not be stable at all, since the state at a charge of 0 may lie lower.", "Counting from the valence-band top, the study from r²SCAN's energies, in the same gap, has (+1/0) at 3.20 eV; (0/−1) unsettled at 3.70 eV. That study's energy at a charge of 0 isn't plain r²SCAN's, whose self-interaction tends to spread a carrier. The trapped electron's energy is taken from its orbital, as calculated in the same structure without that carrier.", "At a charge of +1, it has 2 Lu at 2.54 to 2.58 Å, 1 Bi at 3.03 Å and 1 O at 3.08 Å, where O had 1 Bi at 2.17 Å, 2 Lu at 2.18 to 2.24 Å and 1 O at 3.25 Å, and lies 0.4 Å off the site. At a charge of −1, it has 2 Lu at 2.53 to 2.58 Å, 2 O at 2.90 to 3.00 Å and 1 Bi at 2.93 Å, where O had 1 Bi at 2.17 Å and 2 Lu at 2.18 to 2.24 Å (of which 1 Bi is now 3.47 Å away), and lies 0.9 Å off the site.", "With self-interaction taken out, the study in r²SCAN traps an electron 0.90 eV from the conduction-band bottom, at a charge of 0. Methods can differ by half an eV or more on such a carrier, even on one structure.", "These further numbers aren't settled. A state at a charge of 0 isn't counted, since a carrier is bound less than in r²SCAN with its self-interaction taken out. If it is counted, then by HSE06's own states, at +1, 0 and −1, the metastable (+1/0) lies 0.46 eV below the conduction-band bottom.", "The remaining notes are on the crystal's structure and ground state.", "The crystal's relaxation began in space group Cc with 20 atoms in the primitive cell, and ended within 0.03 Å of the higher symmetry of space group C2/c.", "Without spin–orbit coupling, a wide gap in r²SCAN of an oxide of Bi is typically within about 10% of the measured edge of absorption."], "on_the_method": {"known_error": "Twenty donors' levels were 0.13 eV from measured ones on average, but the eight deeper than 0.1 eV were 0.3 off and the worst 1.2."}}, "run_times": {"this_property": ["Our DFT code, r²SCAN single point (20 atoms, 32 k-points): 19 s on 4 vCPUs (Intel Xeon).", "Our DFT code, r²SCAN single point (20 atoms, 120 k-points): 14 s on 16 vCPUs (AMD EPYC).", "Our DFT code, HSE06 single point with band energies (20 atoms, 18 k-points, bands at 4 k-points): 99 s on 16 vCPUs (AMD EPYC).", "Our DFT code, r²SCAN single point with band energies (20 atoms, 64 k-points, bands at 4 k-points): 33 s on 4 vCPUs (Intel Xeon).", "Our DFT code, r²SCAN DFPT Γ-point phonons, permittivity and Born charges with their ground state (20 atoms, 32 k-points, further k-points of its own for the field's response): 71 s on 16 vCPUs (AMD EPYC).", "Our DFT code, r²SCAN DFPT Γ-point phonons with their ground state (20 atoms, 108 k-points): 2.6 min on 16 vCPUs (AMD EPYC).", "pydefect, finite-size charge corrections, 17 runs: 2 to 3 s each on 4 vCPUs, summing to 37 s.", "Its runs, timed or not, include those on the perfect crystal, and the semilocal search for the defect's structures."]}}